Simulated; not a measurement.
{"formula": "MgIrTaO6", "space_group": "P4_2nm", "property": "band gap and magnetic moments under pressure", "method": {"name": "r²SCAN, from cells of slightly less and more volume with the shape and atoms relaxed, at 0 K", "program": "The DFT code (and the DFT code for the ground state's spin–orbit coupling)", "known_error": "In our tests of r²SCAN on nine mostly stiff crystals without moments, the gap's dE/d ln V was on average 1.0 eV from the measured one and its dE/dP 7 meV per GPa, though a soft crystal's error per GPa can be many times that, and those tests say nothing of a magnet's slopes."}, "notes": ["The slopes leave out spin–orbit coupling, which can change them.", "The remaining notes are on the crystal's structure and ground state.", "The magnetic orders were compared without spin–orbit coupling, which is strong on Ir, and can change which is lowest.", "r²SCAN can choose the wrong magnetic order, or give one to a crystal that really has none."], "caution": "Some of these results are doubtful; see the notes after them.", "structure": {"cell": {"a": 4.644, "c": 9.248}, "sites": [["Mg", "2a", 0, 0, 0], ["Ir", "2a", 0, 0, 0.3314], ["Ta", "2a", 0, 0, 0.6642], ["O", "4c", 0.1906, 0.1906, 0.499], ["O", "4c", 0.1993, 0.1993, 0.1725], ["O", "4c", 0.2078, 0.2078, 0.8239]], "relaxed_in": "r²SCAN", "starting_structure": "a calculated one from the Alexandria database"}, "values": {"gap_slope_with_pressure_meV_per_GPa": 3.6, "gap_slope_with_log_volume_eV": -0.73, "least_direct_gap_slope_with_log_volume_eV": -0.68, "log_moment_slope_with_log_volume": 0.15, "hydrostatic_bulk_modulus_GPa": 201}, "ground_state": {"method": "r²SCAN", "program": "The DFT code, and the DFT code for spin–orbit coupling, in r²SCAN's locally collinear form", "energy_above_hull_meV_per_atom": 75, "band_gap_eV": 0.43, "band_gap_with_spin_orbit_eV": 0.45, "magnetic_order": "antiferromagnetic"}, "notes_on_the_results": {"notes": ["With 2% less and more volume (steps of 0.02 in ln V), and the shape and atoms relaxed, in the same magnetic order, the pressure changes by +4.20 and −3.83 GPa, which is a bulk modulus of 201 GPa. Each 1% of volume changes a by 0.37% and c by 0.26%.", "The r²SCAN gap changes by +15 meV when squeezed and by −14 meV when stretched, so dE/d ln V is −0.73 eV and dE/dP is 3.6 meV per GPa.", "The least direct gap changes by +14 meV when squeezed and by −13 meV when stretched, so its dE/d ln V is −0.68 eV and its dE/dP is 3.4 meV per GPa.", "The integral of the spin density's size, which is 0.20 μB per atom, changes by −0.30% when squeezed and by +0.30% when stretched, so d ln m/d ln V is 0.15.", "A slope of under 1 eV in the volume is within the method's error, so even its sign is unsure.", "The remaining notes are on the crystal's structure and ground state.", "Without a U, the gap in r²SCAN of a compound with moments on an open d shell can be several times too narrow.", "By the formula's charges, its Ir has four 5d electrons, and in an octahedron spin–orbit coupling usually leaves such an ion with no moment (J = 0). So the real crystal may well have no moments on Ir, and no order of them. In our tests K₂OsBr₆ and Ba₂YIrO₆ kept their moments even with the coupling, though both are really non-magnetic (Warzanowski et al., doi:10.1103/PhysRevB.108.125120, 2023; and Hammerath et al., arXiv:1707.06027, 2017).", "The two runs' gaps are 0.45 eV with the coupling and 0.45 eV without it. The gap with the coupling is given as it stands, so its difference from the ground state's own gap includes the change of PAW data.", "With spin–orbit coupling, Ir's spin density can point many ways within each atom, and r²SCAN has no unique form for that. The run with it takes the locally collinear form, which follows the spin's direction at each point. The gap and Ir's spin can depend strongly on that choice, and on the code. The projected form, which is the DFT code's default and takes only the spin along one axis, tends to give narrower gaps, and the multicollinear form wider ones. None is known to be the most accurate."]}, "run_times": {"this_property": ["r²SCAN relaxation in a fixed cell, 5 runs (36 atoms, 100 k-points, spin-polarised): from 42 s (4 steps) to 2.2 min (6 steps) on 16 vCPUs (Intel Xeon), summing to 5.8 min.", "r²SCAN single point with band energies, 3 runs (36 atoms, 100 k-points, bands at 34 k-points, spin-polarised): 60 to 86 s each on 16 vCPUs (Intel Xeon), summing to 3.6 min.", "Together these used 2.5 vCPU-hours."]}}